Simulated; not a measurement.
{"formula": "Ni2Zn3", "space_group": "R-3m", "property": "orbital make-up of the electronic states", "method": {"name": "r²SCAN, with Löwdin's projections of the states", "program": "our DFT code", "known_error": "In our tests on 61 crystals, our DFT code and VASP agreed within 0.05 eV on a centre and 1 point on a share nine times in ten, but another choice of orbitals often changes a share by 10 to 60% of itself, and typically moves a centre by 0.1 eV, or by 0.3 for an early metal's d and 0.7 for a metal's p."}, "notes": ["Our DFT code projects the states on free atoms' orbitals, made orthogonal by Löwdin's method, and our own script averages over energy, so counts and shares are approximate.", "A shell's centre is the mean energy of the middle 80% of its filled states, over all its element's atoms, and its marks are the means around their 10% and 90% points. Its count includes its share of the bonds, so a formally empty shell has one too.", "In our tests against measurement (in arXiv:1505.05245 and arXiv:2007.11150), r²SCAN put the d states of Zn and Cd 1.6 to 3.2 eV too high.", "Energies are from the Fermi level, and states are counted down to −12 eV, or −17 for Zn 3d. A shell may have gaps between its marks, so its centre is a mean and needn't be a level. Weight in a distant band can pull a mark far out, and the centre too.", "Densities of states are of both spins, and are converged to about 5%, except beside narrow peaks and in dips. Those at the Fermi level are averaged over about 0.1 eV, so beside a steep edge they take in its tail."], "caution": "Some of these results are doubtful; see the notes after them.", "structure": {"cell": {"a": 4.022, "c": 12.877}, "sites": [["Ni", "6c", 0, 0, 0.3994], ["Zn", "3a", 0, 0, 0], ["Zn", "6c", 0, 0, 0.2058]], "relaxed_in": "r²SCAN", "starting_structure": "a calculated one from the Alexandria database"}, "values": {"filled_shells": {"Ni 3d": {"electrons_per_atom": 9.1, "centre_eV": -1.65, "lower_mark_eV": -3.1, "upper_mark_eV": -0.7}, "Zn 3d": {"electrons_per_atom": 10.0, "centre_eV": -7.5, "lower_mark_eV": -8.1, "upper_mark_eV": -6.9}}, "states_at_the_fermi_level_per_eV_per_atom": 0.3, "mean_states_per_eV_per_atom_in_ranges_from_the_fermi_level": {"−1.5 to 0 eV": 1.22, "−0.3 to 0 eV": 0.36, "0 to 0.3 eV": 0.24, "0 to 1.5 eV": 0.28}, "shares_at_the_fermi_level_percent": {"Ni 3d": 52, "Zn 3d": 2, "the rest": 46}, "states_at_the_fermi_level_per_eV_per_atom_of_its_element": {"Ni 3d": 0.39, "Zn 3d": 0.008}}, "ground_state": {"method": "r²SCAN", "program": "our DFT code", "energy_above_hull_meV_per_atom": 44, "magnetic_order": "none"}, "notes_on_the_results": {"notes": ["Within 1.5 eV of the Fermi level the density of states, per eV and atom and averaged over about 0.1 eV, is highest (2.08) at −0.80 eV. It stays above half of that from −2.53 to −0.63 eV, which reaches beyond those 1.5 eV. Within 1.5 eV of the Fermi level it is lowest (0.23) at the upper end of that range.", "The rest of the states lies in shells that aren't named, such as most elements' outer s, or in no orbital, as between the atoms. At the Fermi level it is so large that the named shells are a poor description. Most metals' empty p shells aren't projected on, so their neighbours' counts and shares take in part of that weight.", "The remaining notes are on the crystal's structure and ground state.", "Another structure of this formula, one from Alexandria in space group P4/mmm, lies 5 meV per atom below the crystal."]}, "run_times": {"this_property": ["Our DFT code, r²SCAN single point with density of states (5 atoms, 11×11×11 k-mesh, 20×20×20 k-mesh for the density of states): 7 s on 16 vCPUs (AMD EPYC)."]}}